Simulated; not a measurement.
{"formula": "CsCrSnS4", "space_group": "Pm", "property": "magnetic ground state among collinear orders", "method": {"name": "r²SCAN+rVV10", "program": "dft", "known_error": "On insulators without a U in our tests, it told rightly whether a magnet has a net moment or is an antiferromagnet in 124 of 135, missed measured ordered moments by 0.4 μB on average, and gave an order to 9 of 22 that really have none. Its competing phases and elements may have used any of our builds. Put on one zero, their energies agreed within 0.13 meV per atom in nine of ten, but about one magnetic run in fifty ended in another state."}, "notes": ["The moments are spins alone, and a site's is that within a sphere whose radius is about 0.4 of its atom's shortest bond.", "A label such as S1 counts that element's sites, in the structure's order.", "The values with spin–orbit coupling rest on a further run, with no atom moved and the spins started along c. All the others leave it out.", "Without a U, the gap in r²SCAN+rVV10 of a compound with moments on an open d shell can be several times too narrow."], "caution": "Some of these results are doubtful; see the notes after them.", "structure": {"cell": {"a": 6.187, "b": 3.676, "c": 8.484, "beta": 104.72}, "sites": [["Cs", "1a", 0, 0, 0], ["Cr", "1a", 0.1292, 0, 0.5045], ["Sn", "1b", 0.6297, 0.5, 0.5033], ["S", "1a", 0.5097, 0, 0.6763], ["S", "1a", 0.7479, 0, 0.331], ["S", "1b", 0.0345, 0.5, 0.6648], ["S", "1b", 0.226, 0.5, 0.344]], "relaxed_in": "r²SCAN+rVV10", "starting_structure": "a calculated one, made by putting other elements into a structure from the Materials Project or the Crystallography Open Database and relaxing it with the learned potential PET-OMat"}, "values": {"magnetic_order": "antiferromagnetic", "kind_of_order_is_decided_in_this_method": true, "net_moment_μB_per_formula_unit": 0.0, "site_moments_μB": {"Cr": [2.77, -2.77], "S1": [0.04, -0.04], "S2": [0.04, -0.04], "S3": [0.07, -0.07], "S4": [0.07, -0.07]}, "with_spin_orbit": {"sizes_of_spin_moments_μB": {"Cr": 2.77}}, "without_it_on_the_same_k_points": {"sizes_of_spin_moments_μB": {"Cr": 2.77}}, "list_of_orders": [{"order": "the ground state's order (spins opposed in none of the Cr–Cr pairs at 3.68 Å, all at 6.19 Å and all at 8.48 Å)", "energy_meV_per_magnetic_atom": -22}, {"order": "spins opposed in none of the Cr–Cr pairs at 3.68 Å, all at 6.19 Å and half at 8.48 Å", "energy_meV_per_magnetic_atom": -22}, {"order": "spins opposed in none of the Cr–Cr pairs at 3.68 Å, all at 6.19 Å and none at 8.48 Å", "energy_meV_per_magnetic_atom": -22}, {"order": "spins opposed in half of the Cr–Cr pairs at 3.68 Å, all at 6.19 Å and none at 8.48 Å", "energy_meV_per_magnetic_atom": -4.6}, {"order": "parallel spins", "energy_meV_per_magnetic_atom": 0}, {"order": "spins opposed in all of the Cr–Cr pairs at 3.68 Å, all at 6.19 Å and all at 8.48 Å", "energy_meV_per_magnetic_atom": 17.4}]}, "ground_state": {"method": "r²SCAN+rVV10", "program": "dft", "energy_above_hull_meV_per_atom": 0}, "notes_on_the_results": {"notes": ["By their coarse meshes of k-points, the list's energies can be several meV off.", "Spins are parallel out to 3.68 Å, and opposed in all of the Cr–Cr pairs at 6.19 Å and in all at 7.20 Å. The spins form alternating (1 0 −1) layers, 5.6 Å apart.", "This is the lowest state found from 12 collinear starts. The list's distances and energies, per Cr, are from rougher runs with fewer k-points, on the structure relaxed from parallel spins. With the full k-points, and relaxed only where that promised a gain, this state lies 22 meV per Cr below parallel spins. Relaxing this order promised next to no gain, so its structure is the one to which the parallel start relaxed. The list leaves out further states, from 0.0 up."]}}